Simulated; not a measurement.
{"formula": "YInS3", "space_group": "P2_1/m", "property": "Seebeck coefficient against doping and temperature", "of": {"carriers": "holes"}, "method": {"name": "Boltzmann equation at a constant relaxation time, on HSE06's bands with spin–orbit coupling, as our own script fitted them to its levels and r²SCAN's", "program": "The DFT code and BoltzTraP2 26.3.1", "known_error": "In our only tests with gaps over 1 eV in r²SCAN, on three oxides and TiCoSb, whose gaps reach 2.2 eV, it fell short of all 14 measured coefficients, typically by a third. Our checks add no k-points between the lines that a note describes, so a value can occasionally be off by several times what they show, above all where many bands cross near an edge, as in a supercell."}, "notes": ["Each mass is that of one parabolic band with as many holes and the same conductivity or Seebeck coefficient.", "The values without an axis are for grains of all orientations side by side. In so low a symmetry the axes are the conductivity's principal ones, which are found anew at each doping and temperature.", "While one sign of carrier conducts, the coefficient depends on how the relaxation time changes with energy, and not on its length. The second set of values has scattering in proportion to the density of states, which in doped crystals missed measurements by more, nearly always falling short, and sometimes had the wrong sign.", "Doping only moves the Fermi level in the static crystal's bands, which is crude at 10²¹ per cm³. Phonon drag and polarons are left out, and whether the crystal can be so doped or so heated isn't calculated.", "The remaining notes are on the crystal's structure and ground state.", "The gap in r²SCAN+rVV10 is typically 20 to 30% too narrow, by our tests."], "caution": "Some of these results are doubtful; see the notes after them.", "structure": {"cell": {"a": 6.703, "b": 4.049, "c": 10.337, "beta": 103.45}, "sites": [["Y", "2e", 0.0178, 0.25, 0.334], ["In", "2e", 0.479, 0.25, 0.8231], ["S", "2e", 0.2149, 0.25, 0.5923], ["S", "2e", 0.6863, 0.25, 0.107], ["S", "2e", 0.8098, 0.25, 0.7706]], "relaxed_in": "r²SCAN+rVV10", "starting_structure": "a calculated one from the Alexandria database"}, "values": {"net_doping_per_cm3": [1e+18, 1e+19, 1e+20, 1e+21], "seebeck_coefficient_microvolt_per_K": {"300 K": [591, 394, 208, 64], "600 K": [695, 497, 302, 130], "900 K": [760, 562, 366, 184]}, "seebeck_coefficient_with_scattering_by_density_of_states_microvolt_per_K": {"300 K": [510, 314, 132, 3], "600 K": [616, 418, 224, 59], "900 K": [682, 483, 287, 109]}, "seebeck_coefficient_by_axis_microvolt_per_K": {"best conducting": {"300 K": [584, 386, 199, 39], "600 K": [669, 471, 275, 92], "900 K": [728, 529, 332, 218]}, "second": {"300 K": [587, 389, 200, 116], "600 K": [749, 551, 356, 180], "900 K": [804, 606, 409, 150]}, "third": {"300 K": [619, 422, 238, 52], "600 K": [683, 485, 290, 118], "900 K": [752, 554, 357, 178]}}, "conductivity_over_relaxation_time_1e18_per_ohm_m_s": {"300 K": [0.02, 0.19, 1.8, 12], "600 K": [0.013, 0.13, 1.2, 9.1], "900 K": [0.0092, 0.091, 0.9, 7.6]}, "conductivity_over_relaxation_time_by_axis_1e18_per_ohm_m_s": {"best conducting": {"300 K": [0.033, 0.33, 3.1, 17], "600 K": [0.019, 0.19, 1.8, 12], "900 K": [0.012, 0.12, 1.1, 9.4]}, "second": {"300 K": [0.014, 0.14, 1.3, 10], "600 K": [0.011, 0.11, 1.1, 10], "900 K": [0.0098, 0.098, 0.98, 8.7]}, "third": {"300 K": [0.012, 0.12, 1.2, 7.0], "600 K": [0.0085, 0.084, 0.8, 5.5], "900 K": [0.0058, 0.058, 0.56, 4.5]}}, "fermi_level_below_the_valence_band_top_eV": {"300 K": [-0.11, -0.05, 0.02, 0.12], "600 K": [-0.29, -0.18, -0.05, 0.09], "900 K": [-0.51, -0.33, -0.15, 0.05]}, "conductivity_mass_in_electron_masses": {"300 K": [1.4, 1.4, 1.5, 2.4], "600 K": [2.2, 2.2, 2.3, 3.1], "900 K": [3.1, 3.1, 3.1, 3.7]}, "seebeck_mass_in_electron_masses": {"300 K": [2.1, 2.1, 2.2, 2.2], "600 K": [2.4, 2.4, 2.4, 2.5], "900 K": [2.6, 2.6, 2.6, 2.8]}, "highest_power_factor_over_relaxation_time_1e10_W_per_m_K2_s": {"300 K": 8.7, "600 K": 16, "900 K": 26}, "doping_at_that_power_factor_per_cm3": {"300 K": 2e+20, "600 K": 5e+20, "900 K": 1e+21}, "seebeck_coefficient_at_that_power_factor_microvolt_per_K": {"300 K": 156, "600 K": 171, "900 K": 184}, "gap_of_these_bands_eV": 3.0}, "ground_state": {"method": "r²SCAN+rVV10", "program": "dft", "energy_above_hull_meV_per_atom": 81, "magnetic_order": "none"}, "notes_on_the_results": {"notes": ["The bands are r²SCAN's, corrected by a fit to HSE06's own levels at 46 k-points. Near the edges the fit misses a point that is left out of it by about 5 meV, on average.", "The bands have a gap of 3.00 eV, against a gap of 2.39 eV in r²SCAN with spin–orbit coupling.", "Within 0.3 eV of their top, the valence bands have maxima at the zone-boundary point k = (0.5, 0, −0.5) (one valley), at Γ (one valley, 0.02 eV lower), at Γ (one valley, 0.14 eV lower) and at Γ (one valley, 0.24 eV lower). Here k is in the reciprocal axes of the conventional cell. Valleys with a barrier of under 15 meV between them count as one. Where two bands cross, the interpolation can make the crossing look like a valley.", "The sums count the calculated bands' states within 1.2 eV of the band edges, with BoltzTraP2's limit on the Fermi function's argument (fd._FD_XMAX) set to 60. For the second set, our script finds the mean squared velocity at each energy in bins of 0.005 meV, on up to eight randomly shifted k-meshes.", "BoltzTraP2 interpolated the bands from 578 k-points that symmetry leaves distinct, and misses further points near the edges by about 1 meV. The crystal's lattice planes lie up to 10.1 Å apart, so each k-point near a band edge was put on a line of 12 across the zone, at right angles to those planes. As a check, the sums were repeated with lines of half as many, and with a Fourier series that is smoother from one line to the next, each time with other random shifts. That changes the given tables of Seebeck coefficients and conductivities by 3% or less, with a coefficient's size taken as at least 86 μV/K and at most 500.", "The highest power factor is sought among the dopings of 10¹⁷ to 10²¹ per cm³ that give the coefficient the carriers' own sign, and leave the Fermi level within 0.5 eV of the gap. At 900 K it is still rising at one of those limits."]}, "run_times": {"this_property": ["r²SCAN single point, 2 runs (10 atoms): 6 s (36 k-points) and 11 s (144 k-points) on 4 vCPUs (AMD EPYC).", "r²SCAN single point with band energies (10 atoms, 36 k-points, bands at 83 k-points): 6 s on 16 vCPUs (AMD EPYC).", "r²SCAN single point with band energies (10 atoms, 36 k-points, bands at 10 k-points): 8 s on 4 vCPUs (AMD EPYC).", "r²SCAN+SOC single point with band energies, 6 runs (10 atoms, 36 k-points): from 5 s (bands at 8 k-points) to 24 s (bands at 119 k-points) on 16 vCPUs (AMD EPYC), summing to 68 s.", "Gaussian-process model of a hybrid's correction to the bands, 3 runs: 2 s each on 4 vCPUs (AMD EPYC), summing to 6 s.", "HSE06+SOC single point with band energies, 2 runs (10 atoms, 18 k-points, light settings): 69 s (bands at 17 k-points) and 1.8 min (bands at 21 k-points) on 16 vCPUs.", "r²SCAN+SOC single point with band energies, 3 runs (10 atoms, 36 k-points, bands at 117 k-points): 18 to 56 s each on 16 vCPUs, summing to 94 s.", "BoltzTraP2, band interpolation and Boltzmann transport, 3 runs (10 atoms, 10 bands): from 11 s (374 irreducible k-points) to 13 s (578 irreducible k-points) on 4 vCPUs (AMD EPYC), summing to 35 s.", "BoltzTraP2, band interpolation and search for valleys (10 atoms, 10 bands, 233 irreducible k-points): 2 s on 4 vCPUs (AMD EPYC).", "Together these used 96 vCPU-minutes."]}}